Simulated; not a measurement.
{"formula": "TiAg2Zn4", "space_group": "Cmmm", "property": "magnetic moments under pressure", "method": {"name": "r²SCAN, from cells of slightly less and more volume with the shape and atoms relaxed, at 0 K", "program": "dft", "known_error": "In our tests of r²SCAN on three strongly magnetic metals, the net moment's fall with pressure was within 12% of the measured one in two of them, but three times too small in YFe₂, and in 29 crystals whose d ln m/d ln V was 1 or more, another meta-GGA found no magnetic order in half, and typically differed by a factor of two in the rest."}, "notes": ["The remaining notes are on the crystal's structure and ground state.", "r²SCAN can give a metal moments that are too large, or that the real one lacks, and can choose the wrong order."], "caution": "Some of these results are doubtful; see the notes after them.", "structure": {"cell": {"a": 2.855, "b": 27.105, "c": 2.811}, "sites": [["Ti", "2a", 0, 0, 0], ["Ag", "4j", 0, 0.2953, 0.5], ["Zn", "4i", 0, 0.1348, 0], ["Zn", "4j", 0, 0.429, 0.5]], "relaxed_in": "r²SCAN", "starting_structure": "a calculated one from the Alexandria database"}, "values": {"log_moment_slope_with_log_volume": 0.82, "hydrostatic_bulk_modulus_GPa": 102}, "ground_state": {"method": "r²SCAN", "program": "dft", "energy_above_hull_meV_per_atom": 81, "magnetic_order": "ferromagnetic", "kind_of_order_is_decided_in_this_method": false}, "notes_on_the_results": {"notes": ["With 2% less and more volume (steps of 0.02 in ln V), and the shape and atoms relaxed, in the same magnetic order, the pressure changes by +2.15 and −1.94 GPa, which is a bulk modulus of 102 GPa. Each 1% of volume changes a by 0.31%, b by 0.35% and c by 0.34%.", "The integral of the spin density's size, which is 0.17 μB per atom, changes by −1.58% when squeezed and by +1.69% when stretched, so d ln m/d ln V is 0.82. The net moment changes by −0.015 and +0.016 μB per formula unit.", "Its elastic constants didn't settle whether the structure is mechanically stable, and these results are for it with its symmetry kept.", "The remaining notes are on the crystal's structure and ground state.", "The magnetic order is undecided, since the lowest states are too close to rank with confidence."]}, "run_times": {"this_property": ["r²SCAN relaxation in a fixed cell, 10 runs (7 atoms, 792 k-points, spin-polarised): from 22 s (1 step) to 51 s (4 steps) on 16 vCPUs (Intel Xeon), summing to 6.0 min."]}}